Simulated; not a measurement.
{"series": "Gd on Sr's site in different crystals", "what_changes": "the host, in order of its band gap", "about": "These values are gathered from the members' own records, and the series may have further members that aren't given here. A pair of members is compared in the methods that have both. The methods disagree on it if two put it in opposite orders, each by more than any stated margin, and it's otherwise too close to tell if one is within that margin. Signs are counted likewise. A percentage is null where the mean size is within the margin. Agreement between methods doesn't show that they're right.", "quantities": [{"quantity": "the donor level, at which it stops being positive, in eV below the conduction-band bottom", "methods_and_checks": ["Each member is one guest atom in a supercell at one k-point, corrected for the cell's size, and usually by a larger cell in r²SCAN, which in narrow gaps has four. With VASP its structures were searched for in PBEsol and relaxed in r²SCAN, with rVV10 where that is named. The hybrids HSE06 and DD-RSH-CAM, in our DFT code, start mainly from those and from each other's, and r²SCAN's levels are set against HSE06's band edges, so the three aren't independent. Spin–orbit coupling is left out. Where an element has several sites, members may be on different ones. A value that isn't settled is left out, and the members' own records have further doubts. On 104 measured levels r²SCAN was 14% of the gap off on average, which passed our mark. It missed on 3d metals on a site and in Ge. On 105 measured levels HSE06 was 13% of the gap off on average, which passed our mark. It missed on 3d metals on a site, on interstitials and in Ge. On 98 measured levels DD-RSH-CAM was 16% of the gap off on average, which passed our mark. It missed on 3d metals on a site, on interstitials, in Ge, on single acceptors, on interstitial hydrogen and on 3d metals. The tests of the method as it's run here weren't blind: the calculation, and our rules for which values count, were refined after results on those cases had been seen, though nothing was fitted to them. In earlier blind tests against measurement, all three passed our mark on hydrogen and missed it on single donors, and r²SCAN passed it on 3d metals and missed it on single acceptors. A level in the gap is never negative, so the tally of signs says nothing here."], "members": [{"member": "SrTiO3 (Pm-3m)", "note": "A hydrogen-like model gives it in r²SCAN and HSE06. The host is probably unstable at 0 K. Its 4f electrons are held in the core.", "r²SCAN": 0.0, "HSE06": 0.0, "DD-RSH-CAM": 0.33}, {"member": "SrBi2Ta2O9 (Cmc2_1)", "note": "A hydrogen-like model gives it in each method. Its 4f electrons are held in the core.", "r²SCAN": 0.0, "HSE06": 0.0, "DD-RSH-CAM": 0.0}], "agreement": {"margin": 0.05, "all methods": {"on_each_member's_sign": {"agree": 0, "disagree": 0, "too_close_to_tell": 2}, "on_each_pair's_order": {"agree": 0, "disagree": 0, "too_close_to_tell": 1}}, "HSE06 against r²SCAN": {"on_each_member's_sign": {"agree": 0, "disagree": 0, "too_close_to_tell": 2}, "on_each_pair's_order": {"agree": 0, "disagree": 0, "too_close_to_tell": 1}, "mean_difference": 0.0, "mean_absolute_difference_as_percent_of_the_mean_size": null, "mean_absolute_difference_in_changes_between_members_as_percent_of_their_mean_size": null}, "DD-RSH-CAM against r²SCAN": {"on_each_member's_sign": {"agree": 0, "disagree": 0, "too_close_to_tell": 2}, "on_each_pair's_order": {"agree": 0, "disagree": 0, "too_close_to_tell": 1}, "mean_difference": 0.165, "mean_absolute_difference_as_percent_of_the_mean_size": null, "mean_absolute_difference_in_changes_between_members_as_percent_of_their_mean_size": null}}}, {"quantity": "formation energy from the elements at 0 K, with the Fermi level in mid-gap, in eV", "methods_and_checks": ["The guest comes from its element at 0 K, and any atom that it replaces returns to its own, so no compound limits their chemical potentials. The Fermi level is in the middle of HSE06's gap, and each method has its own lowest charge there. The elements have r²SCAN's structures and magnetic orders in each method, but for weak moments and moves worth under 0.05 eV, and any change that r²SCAN found in a larger supercell is added in each. Unless it's noted otherwise, the r²SCAN and rev-vdW-DF2 values are VASP's, shifted by our DFT code's difference from it on single points in r²SCAN. The HSE06 value comes from the same code and supercells as its levels, with no dispersion forces. The rev-vdW-DF2 value comes from single points in VASP on r²SCAN's structures and spins, at each charge within 0.5 eV of the lowest in r²SCAN. HSE06's and rev-vdW-DF2's formation energies haven't been checked against measurements."], "members": [{"member": "SrTiO3 (Pm-3m)", "note": "The 4f electrons of Gd are held in the core, in the metal too, which may move all these values alike by some tenths of an eV. The host is probably unstable at 0 K. Its 4f electrons are held in the core.", "r²SCAN": -2.0, "HSE06": -2.17, "rev-vdW-DF2": -1.77}, {"member": "SrBi2Ta2O9 (Cmc2_1)", "note": "The 4f electrons of Gd are held in the core, in the metal too, which may move all these values alike by some tenths of an eV. Its 4f electrons are held in the core.", "r²SCAN": -2.12, "HSE06": -2.21, "rev-vdW-DF2": -1.91}], "agreement": {"margin": 0.1, "all methods": {"on_each_member's_sign": {"agree": 2, "disagree": 0}, "on_each_pair's_order": {"agree": 0, "disagree": 0, "too_close_to_tell": 1}}, "HSE06 against r²SCAN": {"on_each_member's_sign": {"agree": 2, "disagree": 0}, "on_each_pair's_order": {"agree": 0, "disagree": 0, "too_close_to_tell": 1}, "mean_difference": -0.13, "mean_absolute_difference_as_percent_of_the_mean_size": 6.3, "mean_absolute_difference_in_changes_between_members_as_percent_of_their_mean_size": 66.7}, "rev-vdW-DF2 against r²SCAN": {"on_each_member's_sign": {"agree": 2, "disagree": 0}, "on_each_pair's_order": {"agree": 1, "disagree": 0}, "mean_difference": 0.22, "mean_absolute_difference_as_percent_of_the_mean_size": 10.7, "mean_absolute_difference_in_changes_between_members_as_percent_of_their_mean_size": 16.7}}}]}